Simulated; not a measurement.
{"formula": "C14H10Cl4FeO2S7", "space_group": "P-1", "property": "orbital make-up of the electronic states", "method": {"name": "r²SCAN+rVV10, with Löwdin's projections of the states", "program": "our DFT code", "known_error": "In our tests on 61 crystals, our DFT code and VASP agreed within 0.05 eV on a centre and 1 point on a share nine times in ten, but another choice of orbitals often changes a share by 10 to 60% of itself, and typically moves a centre by 0.1 eV, or by 0.3 for an early metal's d and 0.7 for a metal's p."}, "notes": ["Our DFT code projects the states on free atoms' orbitals, made orthogonal by Löwdin's method, and our own script averages over energy, so counts and shares are approximate.", "A shell's centre is the mean energy of the middle 80% of its filled states, over all its element's atoms, and its marks are the means around their 10% and 90% points. Its count includes its share of the bonds, so a formally empty shell has one too.", "What a shell has below the lowest energy that is counted, as in the 2s bands of N, O and F, is left out, so its count can be short.", "Energies are from the valence-band top, and states are counted down to −12 eV. A shell may have gaps between its marks, so its centre is a mean and needn't be a level. Weight in a distant band can pull a mark far out, and the centre too.", "The shares of the highest filled and the lowest empty state are means over any states that are degenerate with them. Those within 0.3 eV can differ, since a flatter band nearby can outweigh that state.", "The rest of the states lies in shells that aren't named, such as most elements' outer s, or in no orbital, as between the atoms. Most metals' empty p shells aren't projected on, so their neighbours' counts and shares take in part of that weight.", "The remaining notes are on the crystal's structure and ground state.", "Without a U, the gap in r²SCAN+rVV10 of a compound with moments on an open d shell can be several times too narrow.", "r²SCAN+rVV10 can choose the wrong magnetic order, or give one to a crystal that really has none."], "values": {"filled_shells": {"Fe 3d": {"electrons_per_atom": 6.0, "centre_eV": -5.01, "lower_mark_eV": -6.0, "upper_mark_eV": -2.2}, "H 1s": {"electrons_per_atom": 0.7, "centre_eV": -5.89, "lower_mark_eV": -9.8, "upper_mark_eV": -3.0}, "C 2p": {"electrons_per_atom": 2.6, "centre_eV": -5.96, "lower_mark_eV": -9.7, "upper_mark_eV": -2.5}, "O 2p": {"electrons_per_atom": 4.0, "centre_eV": -5.81, "lower_mark_eV": -9.3, "upper_mark_eV": -2.2}, "S 3p": {"electrons_per_atom": 3.7, "centre_eV": -4.59, "lower_mark_eV": -8.6, "upper_mark_eV": -1.2}, "Cl 3p": {"electrons_per_atom": 5.5, "centre_eV": -3.0, "lower_mark_eV": -4.9, "upper_mark_eV": -1.9}}, "shares_within_0.3_eV_of_the_valence_band_top_percent": {"S 3p": 48, "C 2p": 37, "O 2p": 9, "H 1s": 1, "Cl 3p": 1, "the rest": 3}, "shares_within_0.3_eV_of_the_conduction_band_bottom_percent": {"Fe 3d": 37, "S 3p": 30, "C 2p": 20, "Cl 3p": 7, "O 2p": 3, "the rest": 2}, "shares_of_the_highest_filled_state_percent": {"S 3p": 47, "C 2p": 38, "O 2p": 10, "H 1s": 1, "Cl 3p": 1, "the rest": 3}, "shares_of_the_lowest_empty_state_percent": {"S 3p": 54, "C 2p": 36, "O 2p": 5, "H 1s": 1, "Fe 3d": 1, "the rest": 2}}, "structure": {"cell": {"a": 7.346, "b": 9.05, "c": 17.357, "alpha": 100.48, "beta": 94.68, "gamma": 108.46}, "sites": [["Fe", "2i", 0.1042, 0.0482, 0.1528], ["H", "2i", 0.0742, 0.6545, 0.7462], ["H", "2i", 0.0982, 0.4557, 0.0739], ["H", "2i", 0.1928, 0.6317, 0.9892], ["H", "2i", 0.2934, 0.3864, 0.0624], ["H", "2i", 0.2708, 0.6721, 0.819], ["H", "2i", 0.3527, 0.5312, 0.9587], ["H", "2i", 0.3928, 0.7987, 0.7063], ["H", "2i", 0.3749, 0.2461, 0.9664], ["H", "2i", 0.4624, 0.8596, 0.0399], ["H", "2i", 0.4689, 0.6321, 0.7105], ["C", "2i", 0.0847, 0.3754, 0.6732], ["C", "2i", 0.0956, 0.8317, 0.451], ["C", "2i", 0.136, 0.4477, 0.6116], ["C", "2i", 0.2026, 0.6212, 0.758], ["C", "2i", 0.2153, 0.9682, 0.5041], ["C", "2i", 0.2544, 0.4947, 0.0726], ["C", "2i", 0.3144, 0.5977, 0.0101], ["C", "2i", 0.3436, 0.6702, 0.7015], ["C", "2i", 0.3649, 0.6064, 0.1483], ["C", "2i", 0.4105, 0.1699, 0.6324], ["C", "2i", 0.4852, 0.7518, 0.0515], ["C", "2i", 0.4694, 0.2501, 0.5716], ["C", "2i", 0.4865, 0.7446, 0.1366], ["C", "2i", 0.4755, 0.2317, 0.7138], ["O", "2i", 0.1399, 0.4491, 0.7494], ["O", "2i", 0.2488, 0.5994, 0.62], ["S", "2i", 0.0409, 0.3339, 0.5173], ["S", "2i", 0.0714, 0.8197, 0.35], ["S", "2i", 0.237, 0.9779, 0.6046], ["S", "2i", 0.3529, 0.1374, 0.4759], ["S", "2i", 0.3555, 0.5827, 0.2444], ["S", "2i", 0.3747, 0.566, 0.4167], ["S", "2i", 0.3825, 0.1184, 0.7802], ["Cl", "2i", 0.0177, 0.7883, 0.1388], ["Cl", "2i", 0.1153, 0.8895, 0.9148], ["Cl", "2i", 0.1376, 0.1674, 0.2791], ["Cl", "2i", 0.3898, 0.138, 0.1159]], "relaxed_in": "r²SCAN+rVV10", "starting_structure": "a measured one from the Crystallography Open Database"}, "ground_state": {"method": "r²SCAN+rVV10", "program": "our DFT code", "energy_above_hull_meV_per_atom": 228, "magnetic_order": "antiferromagnetic"}, "run_times": {"this_property": ["Our DFT code, r²SCAN+rVV10 single point with density of states (152 atoms, 3×3×3 k-mesh, 120-point k-mesh for the density of states, spin-polarised): 46 min on 32 vCPUs (Intel Xeon)."]}}